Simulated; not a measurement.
{"formula": "GaVO3", "space_group": "Pnma", "property": "orbital make-up of the electronic states", "method": {"name": "r²SCAN+U (U = 1 eV on V), with Löwdin's projections of the states", "program": "our DFT code", "known_error": "In our tests on eleven compounds of Cr to Ni, VASP's U, which acts on other orbitals than our DFT code's, gave the d states 1 to 9 points more of the valence edge, in one made the lowest empty state another band's, and moved the d states' centre up by up to 0.4 eV and the anion's p down by up to 0.6 in the five where those were compared, while another choice of orbitals often changes a share by 10 to 60% of itself."}, "notes": ["Our DFT code projects the states on free atoms' orbitals, made orthogonal by Löwdin's method, and our own script averages over energy, so counts and shares are approximate.", "A shell's centre is the mean energy of the middle 80% of its filled states, over all its element's atoms, and its marks are the means around their 10% and 90% points. Its count includes its share of the bonds, so a formally empty shell has one too.", "What a shell has below the lowest energy that is counted, as in the 2s bands of N, O and F, is left out, so its count can be short.", "Energies are from the valence-band top, and states are counted down to −12 eV, or −17 for Ga 4s. A shell may have gaps between its marks, so its centre is a mean and needn't be a level. Weight in a distant band can pull a mark far out, and the centre too.", "The U lowers the filled states of the shell that it acts on and raises the empty ones, so these figures depend on its size.", "The shares of the highest filled and the lowest empty state are means over any states that are degenerate with them. Those within 0.3 eV can differ, since a flatter band nearby can outweigh that state.", "The rest of the states lies in shells that aren't named, such as most elements' outer s, or in no orbital, as between the atoms. Most metals' empty p shells aren't projected on, so their neighbours' counts and shares take in part of that weight.", "The remaining notes are on the crystal's structure and ground state.", "In our tests on oxides, the gap in r²SCAN with a U missed measured ones by 0.5 eV on average, and was about as often too wide as too narrow.", "r²SCAN+U can choose the wrong magnetic order, or give one to a crystal that really has none."], "caution": "The crystal's structure or ground state is in some doubt; see the notes after the results.", "values": {"filled_shells": {"Ga 4s": {"electrons_per_atom": 0.5, "centre_eV": -7.63, "lower_mark_eV": -8.5, "upper_mark_eV": -4.6}, "Ga 4p": {"electrons_per_atom": 0.7, "centre_eV": -5.69, "lower_mark_eV": -7.0, "upper_mark_eV": -3.6}, "V 3d": {"electrons_per_atom": 3.1, "centre_eV": -2.28, "lower_mark_eV": -6.1, "upper_mark_eV": -0.2}, "O 2p": {"electrons_per_atom": 5.0, "centre_eV": -4.46, "lower_mark_eV": -7.0, "upper_mark_eV": -2.5}}, "shares_within_0.3_eV_of_the_valence_band_top_percent": {"V 3d": 78, "O 2p": 20, "Ga 4p": 1, "Ga 4s": 1, "the rest": 1}, "shares_within_0.3_eV_of_the_conduction_band_bottom_percent": {"V 3d": 84, "O 2p": 11, "Ga 4s": 2, "Ga 4p": 1, "the rest": 2}, "shares_of_the_highest_filled_state_percent": {"V 3d": 67, "O 2p": 31, "the rest": 1}, "shares_of_the_lowest_empty_state_percent": {"V 3d": 81, "O 2p": 9, "Ga 4s": 4, "the rest": 6}, "other_spins_edge_below_the_valence_band_top_eV": 1.66, "other_spins_edge_above_the_conduction_band_bottom_eV": 0.78, "top_and_bottom_have_opposite_spins": false}, "structure": {"cell": {"a": 5.067, "b": 7.767, "c": 5.053}, "sites": [["Ga", "4c", 0.0117, 0.25, 0.4839], ["V", "4a", 0, 0, 0], ["O", "4c", 0.3758, 0.25, 0.3719], ["O", "8d", 0.1701, 0.5742, 0.3421]], "relaxed_in": "r²SCAN+U (U = 1 eV on V)", "starting_structure": "a calculated one from the Alexandria database"}, "ground_state": {"method": "r²SCAN+U", "program": "our DFT code", "energy_above_hull_meV_per_atom": 109, "magnetic_order": "ferromagnetic"}, "notes_on_the_results": {"notes": ["The remaining notes are on the crystal's structure and ground state.", "The crystal lies 109 meV per atom above another structure of this formula, one from our own calculations in space group C2/c.", "The electrons with a U may settle in several states, and this is the lowest that a search found in this cell."]}, "run_times": {"this_property": ["Our DFT code, r²SCAN+U single point with density of states (20 atoms, 100 k-points, 847-point k-mesh for the density of states, spin-polarised): 45 s on 16 vCPUs (AMD EPYC)."]}}